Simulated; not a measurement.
{"about": "The threshold displacement energy is the least kinetic energy that one atom of a crystal has to be given for a defect to be left behind. It decides which ions and electrons damage the crystal in plasma etching, ion implantation and electron microscopy, and it depends strongly on the direction of the kick.", "case": "As, bonded to 2 Ga and 2 In, in InGaAs2 (CuAu-ordered zinc blende structure), kicked in one direction (about 3° off [1 1 1], 70° from pointing at a bonded neighbour)", "series": ["Displacing As, bonded to 2 Ga and 2 In, in InGaAs2 (CuAu-ordered zinc blende structure), as the kick's direction (indexed in pseudo-cubic axes) changes", "Displacing an atom Z, bonded to 2 A and 2 X, in crystals AXZ2 of the CuAu-ordered zinc blende structure, with the kick's direction fixed (about 3° off [1 1 1], 70° from pointing at a bonded neighbour), as the crystal changes"], "method": "Born–Oppenheimer molecular dynamics in r²SCAN, in VASP (plane waves to 300 eV, the PAW files In_d_GW, Ga, As, one mean-value k-point, no spin, and Gaussian smearing of 0.1 eV), in a cell of 144 atoms at the lattice constants of r²SCAN. One atom of the relaxed crystal is given the kick, and our own velocity Verlet integrator moves the atoms on VASP's forces. Friction on the half of the atoms that lie farthest from the kick stands in for the rest of the crystal. A trajectory ends once every atom is back on a site of its own element, though not necessarily its first one, or once the damage has stopped changing. What is left is then relaxed, and counts as damage if an atom is still out of place and the cell lies over 0.5 eV above the perfect one. The kick is raised in strides of 20%, or more while no atom gets far, and the first stride that leaves damage is halved. Where an atom first went over 1.8 bonds and came back, at under two thirds of the threshold, the kicks 9.5% on either side are tried too. This ordered crystal stands in for the alloy in chips, which is random.", "limits": "The nuclei are classical and start at rest, with no thermal or zero-point motion, which would blur the threshold. The electrons stay in their lowest state without spin, so excited states and doping play no part. The cell as a whole is neutral, though a vacancy and an interstitial in it can take opposite charges. Damage counts as lasting if it's still there at the end, however small the barrier to its healing, so much of it may not survive at room temperature. A stronger kick doesn't always leave more damage, and a narrow window of damage can be missed between the kicks that were tried, or below them.", "tests_of_the_method": "The cell's size, the friction and the rules for ending a trajectory were tested without DFT, on 180 thresholds in eight classical models of Si, diamond, SiC, GaN, CdTe, quartz and MgO, against longer runs in cells of about 4,000 atoms with no friction, and with the damage relaxed in both. Of the thresholds for any damage, 60% were the same and 86% within 20%, but 8% differed by over a factor of 1.5, and those for a vacancy and an interstitial did about as well. In the same models a search in steps of 9.5% found a lower window of damage in a tenth of the cases, a median 30% lower. The PAW files' errors at short range are from two free atoms' energy in r²SCAN, in VASP at 400 eV, less that with all electrons, in PySCF. Of 24 relaxed vacancy–interstitial pairs that were drawn at random (in Al2O3, AlN, GaAs, Ge, MgO, Si3N4, SiC, SiGe, SiO2), and run for 0.5 ps at about 250 K, 24 lasted. ", "lab_check": "In tetrahedral semiconductors this method passed its check against measurements. It sets r²SCAN's least threshold for a vacancy and an interstitial, over 10 to 16 directions, against one study's least threshold for each atom, as measured by irradiation with electrons: Si in Si, 10.4 against 12.9 eV (−19%, Loferski and Rappaport, Phys. Rev. 111, 432 (1958)); Ge in Ge, 9.52 against 14.5 eV (−34%, Loferski and Rappaport, Phys. Rev. 111, 432 (1958)); C in diamond, 31.1 against 35 eV (−11%, Phys. Rev. B 14, 3690 (1976)); C in SiC (3C), 18 against 21 eV (−14%, Limoge, C. R. Physique 9, 370 (2008)); As in GaAs, 10.4 against 10 eV (+4%, Barry et al., IEEE Trans. Nucl. Sci. 37, 1726 (1990)); P in InP, 10.4 against 8 eV (+30%, Massarani and Bourgoin, Phys. Rev. B 34, 2470 (1986)); Ga in GaN, 23.7 against 19 eV (+25%, IEEE Trans. Nucl. Sci. (2002)). The median error is 19%, against a pass mark of 25%. Of the 13 pairs whose measured values differ by a factor of 1.5 or more, 11 are in the right order, against a mark of 80%, and the error in their log ratios is 32% of those ratios' size, against a mark of 50%. Our rule for an empty site was changed after InP's first results had been seen. That is 7 of the 14 atoms that were planned, and the rest were left out for their cost and their little use in chips. Indium in InP wasn't among them, as its two measurements disagree (3 to 4 eV, and 6.7), but our 10.4 eV is at least 55% over both, and with 6.7 the pairs' order would just miss its mark. Our damage may be among any element and has to last only a picosecond or less, whereas a measurement is put down to one element, and sees only defects that last far longer.", "crystal_in_r²SCAN": {"name": "InGaAs2 (CuAu-ordered zinc blende structure)", "axes_in_which_directions_are_indexed_Å": {"a": [4.153, 4.153, 0.0], "b": [-4.153, 4.153, 0.0], "c": [0.0, 0.0, 5.921]}, "volume_per_atom_Å³": 25.53, "masses_Da": {"In": 114.82, "Ga": 69.72, "As": 74.92}, "shortest_distance_between_the_supercell's_images_Å": 17.2, "the_struck_atom's_bonds_Å": {"Ga": [2.48, 2.48], "In": [2.62, 2.62]}, "the_struck_atom's_Bader_charge": -0.73, "mean_Bader_charges": {"In": 0.78, "Ga": 0.68, "As": -0.73}}, "direction": {"name": "about 3° off [1 1 1], 70° from pointing at a bonded neighbour", "unit_vector": [0.044, 0.83, 0.556], "atoms_near_its_line": [{"element": "Ga", "ahead_Å": 0.67, "aside_Å": 2.39}, {"element": "Ga", "ahead_Å": 0.85, "aside_Å": 2.33}, {"element": "As", "ahead_Å": 3.15, "aside_Å": 2.48}, {"element": "As", "ahead_Å": 3.33, "aside_Å": 2.23}, {"element": "As", "ahead_Å": 3.45, "aside_Å": 2.32}, {"element": "In", "ahead_Å": 4.13, "aside_Å": 2.44}, {"element": "Ga", "ahead_Å": 4.3, "aside_Å": 2.23}]}, "threshold_displacement_energy_in_r²SCAN": {"for_any_lasting_damage": {"eV": 9.52, "between_eV": [9.09, 9.95]}, "for_a_vacancy_and_an_interstitial": {"eV": 9.52, "between_eV": [9.09, 9.95]}, "about": "Each is the middle of the two kicks that it lies between. The second needs an empty site: one that is left over when as many sites as possible are each given an atom of their own, within 0.8 of their shortest bond, or 0.65 for an atom of another element that has a nearer site. The second is usually sought up to three times the first, or 153 eV. The first also counts switched bonds and swapped atoms, if they cost over 0.5 eV. Either counts damage among any of the crystal's elements, and not only the struck one."}, "kicks_tried_in_r²SCAN": [{"kick_eV": 6.91, "outcome": "no damage: the crystal healed", "farthest_move_of_the_struck_atom_Å": 2.34, "most_kinetic_energy_of_another_atom_eV": 1.7, "fs": 248, "steps": 53, "drift_in_energy_as_percent_of_the_kick": 0.1}, {"kick_eV": 8.29, "outcome": "no damage: the crystal healed", "farthest_move_of_the_struck_atom_Å": 2.63, "most_kinetic_energy_of_another_atom_eV": 1.2, "fs": 279, "steps": 56, "drift_in_energy_as_percent_of_the_kick": -0.1}, {"kick_eV": 9.09, "outcome": "no damage: the crystal healed", "farthest_move_of_the_struck_atom_Å": 2.84, "most_kinetic_energy_of_another_atom_eV": 0.5, "fs": 311, "steps": 58, "drift_in_energy_as_percent_of_the_kick": -0.3}, {"kick_eV": 9.95, "outcome": "damage (empty sites: 1 As; atoms between sites or sharing one: 1 As and 1 In)", "farthest_move_of_the_struck_atom_Å": 3.49, "most_kinetic_energy_of_another_atom_eV": 0.4, "stored_energy_eV": 5.49, "fs": 443, "steps": 75, "drift_in_energy_as_percent_of_the_kick": 0.7}], "course_of_the_weakest_damaging_kick_in_r²SCAN": {"kick_eV": 9.95, "columns": ["fs", "the struck atom's distance from its site, Å", "its kinetic energy, eV", "the cell's potential energy, eV"], "rows": [[7.44, 0.37, 9.44, 0.51], [9.72, 0.49, 9.17, 0.78], [12.04, 0.6, 8.9, 1.05], [19.2, 0.93, 8.1, 1.82], [26.71, 1.27, 7.36, 2.51], [40.22, 1.82, 5.6, 4.21], [60.95, 2.47, 2.37, 7.2], [90.76, 2.98, 0.58, 8.29], [135.76, 3.34, 0.1, 7.91], [203.26, 3.49, 0.02, 8.78], [300.76, 3.38, 0.02, 7.92]], "highest_potential_energy": {"eV": 8.79, "as_percent_of_the_kick": 88, "fs": 210.8, "the_struck_atom's_distance_from_its_site_Å": 3.49}, "most_kinetic_energy_of_another_atom": {"element": "In", "eV": 0.36, "fs": 120.8}, "closest_approaches_Å": {"As–As": 2.3, "As–Ga": 2.34, "As–In": 2.45, "Ga–Ga": 3.7, "Ga–In": 2.8, "In–In": 2.74}, "error_of_the_PAW_files_for_two_free_atoms_that_close_as_percent_of_the_kick": "No two atoms came within the range that was tested."}, "what_it_leaves_in_r²SCAN": {"kick_eV": 9.95, "the_struck_atom_ends": "sharing a site of In with an atom of In, 4.2 Å from its start", "empty_sites": [{"element": "As", "from_the_struck_atom's_site_Å": 0.0}], "atoms_out_of_place": 2, "those_atoms": [{"atom": "the struck As (number 2)", "moved_Å": 4.22, "nearest_site": "In", "from_that_site_Å": 1.56, "from_the_nearest_empty_site_or_its_periodic_image_Å": 4.22, "shares_that_site_with_number": 8, "neighbours_Å": [["As", 2.42], ["As", 2.43], ["In", 2.51]]}, {"atom": "another In (number 8)", "moved_Å": 1.05, "nearest_site": "In", "from_that_site_Å": 1.05, "from_the_nearest_empty_site_or_its_periodic_image_Å": 5.75, "shares_that_site_with_number": 2, "neighbours_Å": [["As", 2.49], ["As", 2.51], ["As", 2.54]]}], "atoms_that_took_a_like_atom's_site": 0, "stored_energy_eV": 5.49, "stored_as_percent_of_the_kick": 55}, "energies_by_method": {"about": "Single points in VASP, without spin, on the r²SCAN structures from the kick of 9.95 eV, each less the perfect cell's energy in the same method. They show how far the methods agree on the energies behind the threshold, and aren't thresholds themselves.", "potential_energy_of_its_highest_frame": {"r²SCAN": {"eV": 8.79}, "PBEsol": {"eV": 7.43, "percent_over_r²SCAN": -15.5}, "RPBE": {"eV": 7.4, "percent_over_r²SCAN": -15.9}, "HSE06": {"eV": 9.13, "percent_over_r²SCAN": 3.8}, "with_other_settings": {"r²SCAN on four k-points": {"eV": 8.76, "percent_over_r²SCAN": -0.3}, "r²SCAN at 500 eV, with the PAW files In_d_GW, Ga_d_GW, As_GW": {"eV": 8.8, "percent_over_r²SCAN": 0.0}}, "the_methods_agree_on_its_sign": true}, "energy_stored_in_the_relaxed_damage": {"r²SCAN": {"eV": 5.49}, "PBEsol": {"eV": 4.67, "percent_over_r²SCAN": -14.9}, "RPBE": {"eV": 4.6, "percent_over_r²SCAN": -16.3}, "HSE06": {"eV": 5.63, "percent_over_r²SCAN": 2.7}, "with_other_settings": {"r²SCAN on four k-points": {"eV": 5.47, "percent_over_r²SCAN": -0.3}, "r²SCAN at 500 eV, with the PAW files In_d_GW, Ga_d_GW, As_GW": {"eV": 5.49, "percent_over_r²SCAN": 0.1}}, "the_methods_agree_on_its_sign": true}, "spin": "In r²SCAN, a start from parallel moments on the atoms around the damage finds no lower state with spin."}, "projectiles_from_r²SCAN's_threshold_for_any_damage": {"about": "The least energy with which each could hand a free atom of this element 9.52 eV, in one head-on collision. These aren't a real ion's thresholds: it loses energy on its way in and pushes on several atoms at once, but in a compound can hand on more by way of another element's atom.", "ions_eV": {"H": 182.0, "He": 49.4, "B": 21.6, "F": 14.7, "Ar": 10.5, "As": 9.52, "Xe": 10.3}, "electron_keV": 259.0}, "structures": {"about": "Lengths are in Å, positions are Cartesian, and atoms are counted from 0.", "primitive_cell": {"symbols": ["In", "Ga", "As", "As"], "cell": [[4.1531, 0.0, 0.0], [0.0, 4.1531, 0.0], [0.0, 0.0, 5.9211]], "positions": [[0.0, 0.0, 0.0], [2.0765, 2.0765, 2.9606], [0.0, 2.0765, 1.5979], [2.0765, 0.0, 4.3232]]}, "struck_atom_of_the_primitive_cell": 2, "supercell_in_primitive_vectors": [[3, 0, 2], [0, 3, 2], [-3, 0, 2]], "struck_atom_of_the_supercell": {"number": 2, "starts_at": [-8.306, 2.077, 13.44]}, "supercell_after_the_kick_of_9.95_eV": {"symbols": ["In", "Ga", "As", "As", "In", "Ga", "As", "As", "In", "Ga", "As", "As", "In", "Ga", "As", "As", "In", "Ga", "As", "As", "In", "Ga", "As", "As", "In", "Ga", "As", "As", "In", "Ga", "As", "As", "In", "Ga", "As", "As", "In", "Ga", "As", "As", "In", "Ga", "As", "As", "In", "Ga", "As", "As", "In", "Ga", "As", "As", "In", "Ga", "As", "As", "In", "Ga", "As", "As", "In", "Ga", "As", "As", "In", "Ga", "As", "As", "In", "Ga", "As", "As", "In", "Ga", "As", "As", "In", "Ga", "As", "As", "In", "Ga", "As", "As", "In", "Ga", "As", "As", "In", "Ga", "As", "As", "In", "Ga", "As", "As", "In", "Ga", "As", "As", "In", "Ga", "As", "As", "In", "Ga", "As", "As", "In", "Ga", "As", "As", "In", "Ga", "As", "As", "In", "Ga", "As", "As", "In", "Ga", "As", "As", "In", "Ga", "As", "As", "In", "Ga", "As", "As", "In", "Ga", "As", "As", "In", "Ga", "As", "As", "In", "Ga", "As", "As"], "cell": [[12.4592, 0.0, 11.8422], [0.0, 12.4592, 11.8422], [-12.4592, 0.0, 11.8422]], "positions": [[-7.96, 0.4, 12.24], [-6.3, 1.66, 14.23], [-8.23, 5.02, 16.46], [-6.19, -0.03, 16.1], [-8.64, 3.75, 12.2], [-6.17, 6.21, 14.55], [-8.36, 6.16, 13.33], [-6.26, 3.91, 15.59], [-8.33, 4.13, 18.81], [-6.16, 6.29, 20.86], [-8.36, 6.49, 19.75], [-6.24, 4.14, 22.13], [-8.3, 8.18, 17.7], [-6.24, 10.39, 20.72], [-8.3, 10.31, 19.34], [-6.17, 8.37, 22.17], [-4.17, 0.01, 5.92], [-2.07, 2.08, 8.84], [-4.17, 2.08, 7.53], [-2.01, -0.03, 10.16], [-4.07, -0.05, 11.74], [-2.05, 2.05, 14.81], [-4.02, 2.01, 13.35], [-2.05, -0.01, 16.19], [-4.15, -0.02, 17.74], [-2.1, 2.08, 20.67], [-4.21, 2.07, 19.32], [-2.06, 0.02, 22.06], [-4.21, 4.1, 11.78], [-2.08, 6.23, 14.79], [-4.06, 6.24, 13.3], [-2.15, 4.14, 16.16], [-4.38, 4.07, 17.6], [-2.15, 6.21, 20.62], [-4.26, 6.17, 19.26], [-2.16, 4.17, 22.01], [-4.13, 8.35, 11.76], [-2.08, 10.4, 14.82], [-4.14, 10.36, 13.45], [-2.08, 8.3, 16.16], [-4.18, 8.3, 17.72], [-2.05, 10.39, 20.61], [-4.17, 10.38, 19.32], [-2.12, 8.31, 21.97], [-4.08, 8.34, 23.72], [-2.09, 10.37, 26.68], [-4.13, 10.4, 25.3], [-2.08, 8.3, 28.07], [0.06, 0.03, -0.06], [2.18, 2.28, 2.39], [-0.12, 2.12, 1.5], [2.13, 0.23, 4.07], [0.09, 0.08, 5.78], [2.0, 2.02, 9.01], [0.04, 2.08, 7.49], [2.05, -0.06, 10.32], [-0.03, -0.03, 11.89], [2.09, 2.08, 14.81], [0.02, 2.07, 13.46], [2.09, 0.0, 16.16], [0.03, 0.01, 17.77], [2.08, 2.06, 20.77], [0.01, 2.08, 19.36], [2.31, 0.1, 22.28], [0.12, 4.19, 5.94], [1.95, 6.33, 9.09], [0.02, 6.26, 7.55], [2.03, 4.16, 10.31], [-0.06, 4.15, 11.88], [2.09, 6.26, 14.8], [0.0, 6.24, 13.45], [2.06, 4.17, 16.16], [-0.04, 4.15, 17.75], [2.06, 6.22, 20.72], [-0.02, 6.23, 19.33], [2.05, 4.15, 22.09], [-0.09, 4.18, 23.58], [1.96, 6.34, 26.47], [-0.11, 6.28, 25.15], [2.03, 4.18, 27.7], [-0.06, 8.37, 11.93], [2.11, 10.47, 14.79], [-0.01, 10.46, 13.47], [2.1, 8.36, 16.14], [0.02, 8.31, 17.73], [2.08, 10.41, 20.66], [0.04, 10.44, 19.25], [2.05, 8.33, 22.02], [-0.06, 8.35, 23.58], [2.07, 10.39, 26.64], [-0.03, 10.35, 25.3], [2.04, 8.31, 27.99], [0.03, 8.36, 29.66], [2.17, 10.49, 32.67], [0.08, 10.44, 31.27], [2.02, 8.42, 34.06], [4.13, 0.02, 5.75], [6.3, 2.0, 9.0], [4.14, 1.76, 7.76], [6.29, -0.07, 10.32], [4.16, -0.03, 11.86], [6.22, 2.05, 14.81], [4.16, 2.07, 13.44], [6.22, -0.04, 16.15], [4.16, -0.03, 17.79], [6.22, 2.08, 20.77], [4.15, 2.06, 19.37], [6.23, -0.01, 22.1], [4.13, 4.17, 11.87], [6.23, 6.2, 14.81], [4.16, 6.27, 13.44], [6.25, 4.13, 16.18], [4.15, 4.13, 17.77], [6.14, 6.13, 20.83], [4.13, 6.21, 19.36], [6.0, 4.05, 22.28], [4.17, 8.38, 11.87], [6.23, 10.32, 14.83], [4.19, 10.48, 13.44], [6.24, 8.26, 16.19], [4.16, 8.3, 17.77], [6.23, 10.38, 20.69], [4.16, 10.44, 19.3], [6.21, 8.3, 22.05], [4.12, 8.27, 23.61], [6.22, 10.34, 26.63], [4.14, 10.32, 25.27], [6.24, 8.21, 27.93], [8.38, -0.01, 11.89], [10.37, 2.1, 14.82], [8.3, 2.08, 13.46], [10.38, 0.03, 16.17], [8.31, 4.16, 11.86], [10.38, 6.25, 14.82], [8.31, 6.24, 13.45], [10.46, 4.18, 16.19], [8.34, 4.15, 17.77], [10.36, 6.21, 20.72], [8.24, 6.18, 19.43], [10.37, 4.13, 22.07], [8.29, 8.25, 17.82], [10.41, 10.4, 20.7], [8.32, 10.37, 19.35], [10.41, 8.32, 22.05]]}}, "run_times": ["r²SCAN relaxation of the crystal's own cell in VASP (4 atoms): 435 s on 16 vCPUs (Intel Xeon).", "r²SCAN relaxation in VASP (144 atoms): 983 s on 32 vCPUs (AMD EPYC).", "a leg of a r²SCAN trajectory in VASP, 8 runs (144 atoms): 989 to 3,742 s each on 32 vCPUs (AMD EPYC, Intel Xeon).", "r²SCAN relaxation after a trajectory, in VASP (144 atoms): 1,879 s on 32 vCPUs (Intel Xeon).", "single points in VASP (r²SCAN, PBEsol, RPBE), 3 runs (144 atoms): 433 to 611 s each on 32 vCPUs (AMD EPYC).", "single point in VASP (r²SCAN), 7 runs (144 atoms): 903 to 2,122 s each on 32 vCPUs (AMD EPYC).", "single points in VASP (r²SCAN, HSE06), 3 runs (144 atoms): 8,226 to 9,856 s each on 32 vCPUs (AMD EPYC).", "r²SCAN single point in VASP, with Bader's charges by critic2 (144 atoms): 457 s on 32 vCPUs (Intel Xeon)."]}